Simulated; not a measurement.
{"formula": "Sr2TiMoO6", "space_group": "C2/m", "property": "relaxed structure and formation energy", "method": {"name": "r²SCAN+U (U = 1.4 eV on Ti and 2.7 eV on Mo)", "program": "dft", "known_error": "On oxides and halides with a U in our tests, it missed measured formation enthalpies by 0.03 eV per atom and volumes by 1% on average. Its competing phases and elements may have used any of our builds. Put on one zero, their energies agreed within 0.13 meV per atom in nine of ten, but about one magnetic run in fifty ended in another state."}, "notes": ["A learned potential took the relaxation's first steps, and DFT finished it. No distortion of lower symmetry was looked for, except any that an order of spins or orbitals brings, so the crystal may be unstable against one.", "The hull is built from a list of measured and predicted phases of these elements, in the same method. Most of those were relaxed by a learned potential and then loosely by DFT, which in a few left the potential's cell as it was.", "The energies of the metals with a U, and of O₂, F₂ and Cl₂, each have a shift that is fitted to measured formation enthalpies.", "A label such as O1 counts that element's sites, in the structure's order.", "The formation energy is relative to fcc Sr (ferromagnetic in r²SCAN, unlike the real metal; the moments lower that metal by about 8 meV per Sr atom), Ti's fitted energy, Mo's fitted energy and O₂'s fitted energy.", "Its gap is called direct or indirect in the zone of the magnetic cell, which is twice as large as the crystal's primitive cell and folds its bands.", "The gap in r²SCAN+U may be too narrow, but a U on Mo or W can also open a gap in a crystal that is really a metal.", "r²SCAN+U can choose the wrong magnetic order, or give one to a crystal that really has none.", "With a U, an order of the d orbitals can distort a crystal far more than it really does."], "caution": "Some of these results are doubtful; see the notes after them.", "values": {"formation_energy_eV_per_atom": -3.04, "energy_above_hull_meV_per_atom": 7, "band_gap_eV": 0.5, "gap_is_direct": false, "least_direct_gap_eV": 0.64, "density_g_per_cm3": 5.55, "volume_Å3_per_atom": 12.41, "magnetic_order": "antiferromagnetic", "kind_of_order_is_decided_in_this_method": true, "net_moment_μB_per_formula_unit": 0.0, "dimensions_of_bonding": 3, "is_polar": false, "nearest_neighbours_Å": {"Ti–O": 1.95, "Mo–O": 2.0, "Sr–O": 2.55}, "neighbours": {"Sr": "12 O at 2.55 to 3.04 Å [SrO₁₂ cuboctahedron]", "Ti": "6 O (2 at 1.95 and 4 at 1.97 Å) [TiO₆ octahedron]", "Mo": "6 O (4 at 2.00 and 2 at 2.07 Å) [MoO₆ octahedron]", "O1": "1 Ti at 1.95 Å, 1 Mo at 2.07 Å (Ti–O–Mo 166°) and 4 Sr (1 at 2.55, 2 at 2.79 and 1 at 3.04 Å)", "O2": "1 Ti at 1.97 Å, 1 Mo at 2.00 Å (Ti–O–Mo 169°) and 4 Sr (2 at 2.67, 1 at 2.94 and 1 at 2.96 Å)"}, "shortest_distances_of_other_pairs_Å": {"Sr–Ti": 3.42, "Sr–Mo": 3.43, "Sr–Sr": 3.94, "Ti–Mo": 3.94}, "lowest_mixture_of_other_formulas": [{"formula": "SrMoO3", "space_group": "P-1", "share_of_atoms": 0.5, "formation_energy_eV_per_atom": -2.637, "structure_is_from": "the Materials Project"}, {"formula": "SrTiO3", "space_group": "I4/mcm", "share_of_atoms": 0.5, "formation_energy_eV_per_atom": -3.459, "structure_is_from": "the Materials Project"}], "energy_above_that_mixture_meV_per_atom": 7}, "structure": {"cell": {"a": 9.714, "b": 5.561, "c": 5.593, "beta": 124.76}, "sites": [["Sr", "4i", 0.2507, 0, 0.7517], ["Ti", "2a", 0, 0, 0], ["Mo", "2d", 0, 0.5, 0.5], ["O", "4i", 0.2417, 0, 0.2867], ["O", "8j", 0.0241, 0.2483, 0.776]], "relaxed_in": "r²SCAN+U (U = 1.4 eV on Ti and 2.7 eV on Mo)", "before_relaxation": {"source": "a calculated one from the Open Quantum Materials Database", "space_group": "Fm-3m", "cell": {"a": 7.908}, "sites": [["Sr", "8c", 0.25, 0.25, 0.25], ["Ti", "4a", 0, 0, 0], ["Mo", "4b", 0.5, 0.5, 0.5], ["O", "24e", 0.2497, 0, 0]]}}, "notes_on_the_results": {"notes": ["The crystal's relaxation began in space group Fm-3m with 10 atoms in the primitive cell, and didn't keep that symmetry.", "Through its 12 O, Sr shares faces with 6 Sr, 4 Ti and 4 Mo, and corners with 12 Sr. Through its 6 O, Ti shares faces with 8 Sr, and corners with 6 Mo. Through its 6 O, Mo shares faces with 8 Sr, and corners with 6 Ti.", "Another structure of this formula, one from the Materials Project in space group I4/m, is level with the crystal, and has nearly the same volume.", "Occupations of the d shells' natural orbitals, out of 1 for each spin, with U = 2.7 eV on Mo and 1.4 eV on Ti: Ti, 0.29, 0.28, 0.21, 0.20, 0.17 in both spins; Mo, majority 0.96 × 2, 0.37, 0.33, 0.30 and minority 0.33, 0.32, 0.23, 0.20 × 2.", "The electrons with a U may settle in several states, and this is the lowest that a search found in this cell. The orbitals with a U have less symmetry than the starting structure, and the atoms were free to follow."]}, "run_times": {"relaxation_and_ground_state": ["The learned potential PET-MAD, first guess at the structure, which DFT may not use (10 atoms): 14 s on 4 vCPUs (AMD EPYC).", "r²SCAN+U single point, 13 runs: from 7 s (10 atoms, 4×4×4 k-mesh, spin-polarised) to 15 s (10 atoms, 180 k-points, spin-polarised, light settings) on 4 vCPUs, summing to 2.5 min.", "r²SCAN+U single point, 7 runs (spin-polarised): from 13 s (20 atoms, 81 k-points, light settings) to 20 s (20 atoms, 150 k-points) on 16 vCPUs (AMD EPYC), summing to 1.8 min.", "r²SCAN+U search for the lowest filling of the orbitals, 3 runs (spin-polarised, light settings): from 11 s (20 atoms, 12 k-points) to 75 s (10 atoms, 3×3×3 k-mesh) on 4 vCPUs, summing to 2.4 min.", "r²SCAN+U single point, 2 runs (10 atoms, 4×4×4 k-mesh, spin-polarised): 10 to 55 s each on 4 vCPUs (AMD EPYC).", "r²SCAN+U relaxation, 4 runs (spin-polarised): from 11 s (10 atoms, 7×7×7 k-mesh, 3 steps) to 45 s (10 atoms, 7×7×7 k-mesh, 11 steps) on 16 vCPUs (AMD EPYC), summing to 97 s.", "r²SCAN+U single point with band energies, 2 runs (20 atoms, 150 k-points, spin-polarised): 22 s (bands at 53 k-points) and 41 s (bands at 165 k-points) on 16 vCPUs (AMD EPYC).", "Together these used 97 vCPU-minutes."]}}